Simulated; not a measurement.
{"formula": "V4MnGa", "space_group": "P4/mmm", "property": "altermagnetism and spin splitting", "method": {"name": "r²SCAN", "program": "dft", "known_error": "Its classing of a given order agreed with a second analysis for all 137 antiferromagnets in our tests, so it is as sure as the calculated order and structure."}, "notes": ["The remaining notes are on the crystal's structure and ground state.", "r²SCAN can give a metal moments that are too large, or that the real one lacks, and can choose the wrong order.", "r²SCAN's large moments on V made several metals' volumes over 5% too large in our tests."], "structure": {"cell": {"a": 3.1, "c": 8.646}, "sites": [["V", "2g", 0, 0, 0.3337], ["V", "2h", 0.5, 0.5, 0.1745], ["Mn", "1a", 0, 0, 0], ["Ga", "1d", 0.5, 0.5, 0.5]], "relaxed_in": "r²SCAN", "starting_structure": "a calculated one from the Open Quantum Materials Database"}, "values": {"is_altermagnet": false, "largest_spin_moment_within_a_sphere_μB": 3.13}, "ground_state": {"method": "r²SCAN", "program": "dft", "energy_above_hull_meV_per_atom": 94, "magnetic_order": "antiferromagnetic"}, "notes_on_the_results": {"notes": ["In the calculated order, spins are opposed in all of the V1–V2 pairs at 2.59 Å and in all of the Mn–V2 pairs at 2.66 Å. An element's sites are numbered as they come in the structure. The real crystal's pattern can be another.", "It isn't an altermagnet, since a translation takes one spin's atoms to the other's, which makes the two spins' bands the same at every k-point. None of the orders that were searched is one."]}}